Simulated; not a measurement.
{"formula": "WSeS", "space_group": "P-3m1", "property": "point defect", "of": {"defect": "Se on S's site"}, "method": {"name": "r²SCAN+rVV10 supercell at one k-point, searched from several starting structures in PBEsol, corrected for its size, and set against HSE06's band edges", "program": "VASP 6.6.1, with our DFT code for the band edges and the permittivity, and pydefect 0.10.1 for the correction", "known_error": "This sort of defect wasn't checked systematically, but donors' levels deeper than 0.1 eV were 0.4 eV from measured ones on average, and anion vacancies' 0.6 eV; formation energies were 0.5 eV off for Schottky and Frenkel pairs, nearly all in halides, and a like calculation of neutral oxygen vacancies was 0.8 eV off."}, "notes": ["Charges from +2 to −2 were calculated, in a supercell of 54 atoms whose images lie 9.7 Å apart. There, at one mean-value k-point, away from Γ, VASP relaxed 13 defect structures with PBEsol, and then, with r²SCAN+rVV10, the best at each charge that the defect held. A relaxation stops, often at its first step in the second functional, once it is predicted to gain under 4 meV more in the first or 8 meV in the second, and that gain is counted. One that runs out of steps may have up to 50 meV left. The size correction (after Kumagai and Oba) uses a static permittivity of 5.9 to 14.1 by axis.", "An electron that might trap itself beside it wasn't sought. Only the nearest neighbours are listed, so longer bonds may be left out."], "caution": "The crystal's structure or ground state is in some doubt; see the notes after the results.", "structure": {"cell": {"a": 3.234, "c": 12.83}, "sites": [["W", "2d", "1/3", "2/3", 0.2402], ["Se", "2d", "1/3", "2/3", 0.6274], ["S", "2d", "1/3", "2/3", 0.879]], "relaxed_in": "r²SCAN+rVV10", "starting_structure": "a calculated one from the Materials Project"}, "values": {"host_band_gap_eV": 1.39, "stable_charges": [0], "transition_levels": [], "formation_energy_with_fermi_level_at_valence_band_top_eV": {"0": -0.04}, "formation_energy_with_fermi_level_in_mid_gap_eV": -0.04, "growth_for_these_energies": {"favours_the_defect": "most", "chemical_potentials_from_elements_at_0_K_eV": {"Se": 0.0, "S": -0.45}, "in_equilibrium_with": ["the phases into which the crystal would decompose, in its place", "solid WSe₂ from the Materials Project"]}}, "ground_state": {"method": "r²SCAN+rVV10", "program": "our DFT code", "energy_above_hull_meV_per_atom": 11, "magnetic_order": "none"}, "notes_on_the_results": {"notes": ["Aligned by the mean electrostatic potential, HSE06's valence-band top lies 0.21 eV below r²SCAN+rVV10's, and its conduction-band bottom 0.19 eV above r²SCAN+rVV10's, whose gap is 0.99 eV with the supercell's settings. These values leave out spin–orbit coupling, which narrows the ground state's gap by 0.05 eV. Unless it is said below, a deep level stays put while those edges move, so its depth changes by that edge's shift.", "The defect is neutral at every Fermi level, with no level in the gap.", "At a charge of 0, it has 3 W at 2.53 Å, where S had 3 W at 2.41 Å.", "These energies put the crystal 11 meV per atom above its competing phases of other formulas, which is within the functional's error, so it is taken as level with them, which narrows the chemical potentials' range or fixes them.", "When neutral it costs about nothing, so it mixes freely with the host.", "The remaining notes are on the crystal's structure and ground state.", "Only estimates put some other structures of this formula higher, so one may still be lower. They rest on stored DFT results in VASP's r²SCAN+rVV10, shifted by a fit to the scale of our DFT code's r²SCAN+rVV10. Only the shift depends on structures that a learned potential relaxed.", "At its size, the gap in r²SCAN+rVV10 is typically 20 to 40% too narrow, by our tests, and can be under half the real one."]}, "run_times": {"this_property": ["Our DFT code, r²SCAN single point, 2 runs (6 atoms): 6 s (98 k-points) and 8 s (432 k-points) on 4 vCPUs (AMD EPYC).", "Our DFT code, r²SCAN single point with band energies, 4 runs (6 atoms): from 5 s (225 k-points, bands at 4 k-points) to 11 s (98 k-points, bands at 96 k-points) on 4 vCPUs (AMD EPYC), summing to 30 s.", "Our DFT code, HSE06 single point with band energies (6 atoms, 225 k-points, bands at 4 k-points): 71 s on 16 vCPUs (Intel Xeon).", "Our DFT code, r²SCAN DFPT Γ-point phonons, permittivity and Born charges with their ground state (6 atoms, 225 k-points, further k-points of its own for the field's response): 32 s on 4 vCPUs (AMD EPYC 9R45).", "pydefect, finite-size charge corrections, 12 runs: 2 to 3 s each on 4 vCPUs, summing to 27 s.", "Its runs, timed or not, include those on the perfect crystal, and any on an element, but not those behind its hull of competing phases."]}}